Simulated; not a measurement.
{"formula": "RbLuZnO3", "space_group": "Cmcm", "property": "band gap", "method": {"name": "HSE06, without phonons or spin–orbit coupling, but for the values that name the coupling", "program": "dft", "known_error": "In our tests on crystals other than halides to which it gave 4 to 6 eV, HSE06 missed 14 measured band gaps by 0.4 eV on average, nearly always too narrow, and 28 edges of absorption by as much, either way."}, "notes": ["HSE06's band edges were sought on its k-mesh, at points where the ground state's bands lie at or near their edges, and where its own levels pointed to a narrower gap. So a place that symmetry doesn't fix is usually taken from those bands, and is only rough.", "Coordinates of k are in the reciprocal axes of the conventional cell."], "structure": {"cell": {"a": 3.461, "b": 12.807, "c": 8.915}, "sites": [["Rb", "4c", 0, 0.2804, 0.25], ["Lu", "4a", 0, 0, 0], ["Zn", "4c", 0, 0.5573, 0.25], ["O", "4c", 0, 0.9681, 0.25], ["O", "8f", 0, 0.3929, 0.5502]], "relaxed_in": "r²SCAN", "starting_structure": "a calculated one from the Open Quantum Materials Database"}, "values": {"band_gap_eV": 4.34, "gap_type": "indirect", "valence_top_at": "near k = (0.17, 0, 0.25)", "conduction_bottom_at": "Γ", "least_direct_gap_eV": 4.41, "least_direct_gap_at": "Γ", "band_gap_with_spin_orbit_eV": 4.27}, "ground_state": {"method": "r²SCAN", "program": "dft", "energy_above_hull_meV_per_atom": 63, "band_gap_eV": 3.2, "magnetic_order": "none"}, "notes_on_the_results": {"notes": ["The gap with spin–orbit coupling is HSE06's, less the 0.07 eV that the coupling takes from the gap in r²SCAN on this structure."]}, "run_times": {"this_property": ["HSE06 single point with band energies (12 atoms, 48 k-points, bands at 1 k-point): 24 s on 16 vCPUs (Intel Xeon).", "r²SCAN+SOC single point with band energies (12 atoms, 81 k-points, with a search for the band edges over many further k-points): 18 s on 16 vCPUs (AMD EPYC).", "Together these used 11 vCPU-minutes.", "Of these, the runs added for a study of the band edges with spin–orbit coupling (methods run: r²SCAN+SOC) used 4.8 vCPU-minutes.", "A calculation may also rest on runs that weren't added for it."]}}